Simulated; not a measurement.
{"fragment": "Al(CH3)3", "formula": "AlC3H9", "covered_by": "CH3*, 7 in the cell, or 7.5 a nm²", "face": "NiAl(110)", "about": "Part of a network of reactions for the thermal atomic layer deposition of NiAl on itself. The slab was cut from the crystal at rev-vdW-DF2's lattice (a = 2.881 Å), and is 6.2 Å thick, with its lowest 50% of atoms held and Al and Ni outermost. In rev-vdW-DF2 it had the lowest surface energy of 8 endings of 5 low-index faces that aren't polar, each in its smallest cell, at chemical potentials midway between those of the film's equilibria with its two neighbouring solids. In rev-vdW-DF2's tests of this slab with Cl, CO and an adatom, a finer k-mesh than the energies' moved an energy of adsorption by up to 0.02 eV (1.2%), a wider cell (where the site was the same) by 0.01 eV (1.1%), and more held layers by 0.04 eV (2.9%), where the percentages are of those energies' mean size.", "method": "Plane-wave PAW DFT in our DFT code. rev-vdW-DF2 made the structures and vibrations, from starts that learned potentials proposed, and r²SCAN+rVV10, optB88-vdW and RPBE are single points on those structures. optB88-vdW is close kin to rev-vdW-DF2, so their agreement shows little. RPBE has no dispersion, so it binds large fragments too weakly, to the slab and to each other. A star marks what is adsorbed. Energies are electronic, with no zero-point energy unless they say so. PET-MAD ran with D3 dispersion. The slab is Al32Ni32, with its lowest 32 atoms held, in a cell of 0.94 nm² by 25 Å, with a dipole correction. Its k-mesh is 2×2 shifted for structures and 3×3 for energies, which are extrapolated from a Gaussian smearing of 0.2 eV. Each energy had a search for lower electronic states. rev-vdW-DF2's also tested for a magnet, and the other methods have spin only where it found one. In a bond or a structure the slab's atoms are marked (s) and the layer's (l), and z is from the slab's highest atom under the layer alone. Atoms count as bonded within 1.22 times the sum of their covalent radii plus 0.1 Å, and hollows of different stacking aren't told apart. Wavenumbers are with the slab held still, so by the reduced mass the stretch of a bond to one of its atoms is too low, by up to about half where that atom is much the lighter. The layer is held still too, so the stretch of a heavy atom's bond to one of its light atoms can be several times too low. The layer's copies are spectators, and whatever the equation names is added to them. Every structure has that same count, which stay whole on the slab but are arranged anew, and its energy is taken against the layer alone, as its own search arranged it, which needn't be the lowest way. What is added can squeeze the spectators into the rest of a small cell, which can cost more than on a wide face at this coverage. Only a metal atom that is added, bare or in a complex, may bond to spectators, and not if one of its ligands is their like. Any other bond to one counts as another species, and so as another step. Whether such a layer would form, or last at a process's temperature, isn't tested here.", "the_layer_alone_in_rev-vdW-DF2": {"copies_by_their_bonds": {"C to 1 Al and 2 Ni": 4, "C to 1 Al": 3}}, "known_errors": ["Against 9 binding energies of H, O and small molecules on Ru, Rh and Ir, derived from measurements, the mean absolute error was 0.33 eV (29% of the mean size) in rev-vdW-DF2, 0.49 (43%) in r²SCAN+rVV10, 0.33 (29%) in optB88-vdW and 0.29 (25%) in RPBE. In rev-vdW-DF2, all of them were too strong. RPBE's error is mostly that of NH₃ and two alkanes, which it binds too weakly or not at all. In rev-vdW-DF2, 7 differences between them of over 0.2 eV (0.61 on average) were 25% off, and 100% had the right sign. So rev-vdW-DF2 missed our pass mark (0.2 eV and 25%, with differences under 50% off and 85% right in sign). Trends between faces are barely tested. No measured case had a halogen, a precursor or a large ligand, or was on Mo or a compound.", "In all 26 whole reactions that were checked against tabulated enthalpies (of metal halides, carbonyls and RuO₄), all four methods put the way from the gaseous precursor to the film too far uphill, by a mean 1.6 to 1.9 eV a molecule (47% to 57% of the mean size). Their spread doesn't show this error, and how it's shared among the steps is unknown.", "That check is of clean faces. Among spectators only two values were checked, water's binding among O on Ru and CO's barrier to burning among O on Rh (with 0.44 of a layer, against the measured 0.5), and the mean absolute error was 0.18 eV (20% of the mean size) in rev-vdW-DF2, 0.33 (37%) in r²SCAN+rVV10, 0.18 (21%) in optB88-vdW and 0.27 (30%) in RPBE. These are too few for a pass.", "A lower arrangement may exist. A fragment that is no step's reactant has seldom had such a start.", "Of 161 random states and tops on covered faces, a search twice as long from another seed found one lower by over 0.1 eV for 29 (18%), by 1.12 eV at most, and only a higher one for 25. It found one for 1 of the 2 that had none.", "In 14 random cases with no spin in the narrower cells, VASP's r²SCAN+rVV10 gave the saddles' heights over their two ends within 0.008 eV of this program's on average (1.0% of their mean size), and 0.04 eV at worst."], "search": "The learned potential PET-MAD relaxed 56 starts, and then 48 changes to the lowest. The starts brought the free molecule down onto the layer or into a hole in it, or took its poses from the clean face, so a lower form may lie behind a barrier. Some were set aside, as it bonded to a spectator (8 starts). Another learned potential relaxed the lowest again. DFT relaxed 6 of the proposed structures.", "reaction": "Al(CH3)3(g) → Al(CH3)3*", "its_energy_eV": {"covered": {"rev-vdW-DF2": -0.59, "r²SCAN+rVV10": -0.66, "optB88-vdW": -0.73, "RPBE": 0.16, "range": "0.89 eV, 166% of their mean size (0.14 eV without RPBE)", "signs": "differ, but only by RPBE's"}, "clean": {"rev-vdW-DF2": -0.91, "r²SCAN+rVV10": -1.08, "optB88-vdW": -0.93, "RPBE": 0.05}}, "rise_from_the_clean_face_eV": {"rev-vdW-DF2": 0.32, "r²SCAN+rVV10": 0.42, "optB88-vdW": 0.2, "RPBE": 0.11, "range": "0.31 eV, 118% of their mean size (0.22 eV without RPBE)", "signs": "agree"}, "entrance": {"about": "A rough estimate of what it costs to get through the layer. PET-MAD pressed the molecule through the layer onto the slab and lifted it off in several ways, and DFT relaxed only the highest point of the lowest one or two, with the height of its centre held and springs that keep its bonds from stretching far, which can raise it. A point whose layer then moved by over 0.8 Å is passed over, so the easiest way in may be lower. It lay 2.8 Å from the slab. That is no saddle, it includes any rearranging of the layer, and the factor has no entropy. The layer moved by up to 0.5 Å in that relaxation, so a point further in may lie higher.", "above_the_free_molecule_eV": {"optB88-vdW": 0.14, "RPBE": 1.68, "signs": "agree"}, "°C": [200, 300, 400], "log10_Boltzmann_factor": {"rev-vdW-DF2": [-3.4, -2.8, -2.4], "r²SCAN+rVV10": [-3.4, -2.8, -2.4], "optB88-vdW": [-1.5, -1.2, -1.0], "RPBE": [-17.9, -14.8, -12.6], "range": [16.4, 13.6, 11.6], "range_without_RPBE": [1.9, 1.6, 1.4]}}, "in_rev-vdW-DF2": {"bonded": "it lies clear of the slab", "bonded_on_the_clean_face": "Al to 2 Al and 2 Ni; C to 1 Al", "bonds_to_the_slab_Å": "none, and the nearest contact is 2.97 Å", "own_bonds_Å": {"Al1–C2": 1.97, "Al1–C6": 1.97, "Al1–C10": 1.99}, "bader_charge_e": -0.02, "bader_charges_e": {"Al1": 2.26, "C2": -0.71, "C6": -0.71, "C10": -0.7}, "work_function_eV": {"the_layer_alone": 4.01, "with_it": 4.38}, "wavenumbers_cm-1": "23 33 50 75 94 107 122 129 149 164 182 187 500 560 571 576 611 628 688 720 721 1165 1182 1185 1397 1401 1401 1402 1405 1408 2894 2915 2916 2958 2976 2976 2984 2990 2991", "to_the_nearest_spectators_Å": ["H11–H(l) 2.37", "Al1–C(l) 2.73", "H8–H(l) 2.83"], "structure_Å": "Al1 0.00 0.00 4.38; C2 -1.61 -0.97 4.98; H3 -2.52 -0.34 4.96; H4 -1.82 -1.87 4.37; H5 -1.50 -1.32 6.02; C6 0.37 1.84 4.98; H7 -0.53 2.48 4.97; H8 1.14 2.34 4.37; H9 0.74 1.85 6.02; C10 1.51 -1.07 3.66; H11 1.52 -1.09 2.55; H12 2.49 -0.66 3.97; H13 1.47 -2.12 4.00; H(l) -0.47 -2.06 1.70; C(l) -1.11 0.79 2.02; H(l) 0.19 3.42 1.94"}, "notes": ["Al(CH3)3* is bound differently on the clean face (Al to 2 Al and 2 Ni; C to 1 Al), so the two faces' values are of unlike states."], "run_times": ["a search for a fragment's layers with the learned potential PET-MAD (128 atoms): 3,520 s on 16 vCPUs (AMD EPYC).", "anneals by molecular dynamics, and relaxations with a learned potential, and not DFT (92 atoms): 120 s on one shared H100.", "relaxations with a learned potential, and not DFT, 2 runs (92 to 105 atoms): 2 to 3 s each on one shared H100.", "rev-vdW-DF2 relaxation of a slab in our DFT code, 11 runs (92 to 105 atoms): 35 to 521 s each on 16 vCPUs (AMD EPYC, Intel Xeon).", "rev-vdW-DF2 single point on a slab in our DFT code, with a search for lower electronic states, 7 runs (92 to 105 atoms): 59 to 428 s each on 16 vCPUs (AMD EPYC, Intel Xeon).", "a search for a fragment's poses with the learned potential PET-MAD (77 atoms): 284 s on 16 vCPUs (AMD EPYC).", "a search for a fragment's poses among spectators with the learned potential PET-MAD (105 atoms): 819 s on 16 vCPUs (AMD EPYC).", "r²SCAN+rVV10 single point on a slab in our DFT code, with a search for lower electronic states, 4 runs (92 to 105 atoms): 121 to 382 s each on 16 vCPUs (AMD EPYC, Intel Xeon).", "optB88-vdW single point on a slab in our DFT code, with a search for lower electronic states, 4 runs (92 to 105 atoms): 36 to 138 s each on 16 vCPUs (AMD EPYC, Intel Xeon).", "RPBE single point on a slab in our DFT code, with a search for lower electronic states, 4 runs (92 to 105 atoms): 32 to 63 s each on 16 vCPUs (AMD EPYC, Intel Xeon).", "rev-vdW-DF2 force constants of an adsorbate by finite differences in our DFT code, 3 runs (105 atoms): 227 to 990 s each on 16 vCPUs (AMD EPYC, Intel Xeon).", "rev-vdW-DF2 relaxation with a molecule's height held in our DFT code, with the learned potential PET-MAD choosing the steps, 2 runs (105 atoms): 102 to 359 s each on 16 vCPUs (Intel Xeon)."]}